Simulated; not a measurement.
{"material": "TiAl(101) on TiAl-ended Ti₃AlN(001) (antiperovskite structure)", "family": "metal films on conducting carbides and nitrides", "design": {"metal": "TiAl(101)", "substrate": "Ti3AlN(001):TiAl"}, "interface": "TiAl(101) on TiAl-ended Ti₃AlN(001) (antiperovskite structure)", "metal_structure": "L1₀", "model": "A clean film on a clean face, at 0 K. It is strained to a common cell with at least six of its atoms to a layer, and never to a smaller one or a multiple of that, even where the two lattices match, so it usually meets the face at many different sites. The work of adhesion is the work to part them, or twice the metal's surface energy if that is less. The contact angle follows from it by the Young–Dupré equation.", "method": "r²SCAN+rVV10 with PAW at 450 eV, in the DFT code. The learned potential PET-MAD searched for the face's reconstruction and the film's placing, and DFT relaxed the lowest that it found, with the ceramic's lower half held and the film's outer layers rigid. There is no dipole correction. Each material's crystal and surface energy, and an insulator's band edges, were calculated once beforehand, and aren't among this design's timed runs.", "check_against_measurements": {"summary": "The work of adhesion was compared with published wetting, mostly read at second hand (Samsonov 1980, Xiao 1996, Nicholas 1998, Frage 2002, and others). Nearly all is of liquid drops, whose works were divided by 0.78, the median ratio of the liquids' measured tensions to the calculated surface energies. Only six pairs on these crystals were scored, too few for a verdict. Changes between Ag, Cu, Co and Ni on TiN were 0.89 J/m² off, against 1.68 for predicting none. The one change of substrate was 2.7 J/m² off, against a single doubtful angle for Co on ZrN, so the least change is supported only for a change of metal. On TiN and TiC, Ag, Cu, Co and Sn came out 0.5 to 1.2 J/m² too high. Pairs that reacted in the laboratory or were disputed were left out, though some are allowed here, such as Co on TiC. The angle was not scored, and the height is unchecked. Those six are all on the rock salt structure. Two that were found later, Cu on Mo₂C and Ag on Ti₂SnC, were missed by 0.1 and 0.2 J/m². The second was calculated to wet fully, so its value is just twice silver's surface energy. The other structures are unchecked, as are films of Sb, Bi and compounds.", "properties": {"work of adhesion": {"bar": "missed, with an error in a change of 1.30 J/m² where at most 0.45 was allowed, on 4 independent changes where 8 were needed", "least_change_taken_as_resolved": "1.5 J/m²"}}}, "warnings": ["This face's ending names its highest atoms, or an ionic crystal's highest cation, which needn't make up its whole outer plane.", "The film is perfectly ordered, and none of its elements is let gather at a face. Its contact angle is only formal."], "work_of_adhesion_J_per_m2": 3.1, "work_to_part_J_per_m2": 3.1, "work_to_part_before_sides_relax_J_per_m2": 3.35, "work_to_part_by_PET_MAD_J_per_m2": 2.77, "given_back_as_sides_relax_J_per_m2": {"film": 0.12, "ceramic": 0.13}, "contact_angle_degrees": 59, "metal_surface_energy_J_per_m2": 2.05, "ceramic_surface_energy_mean_of_both_faces_J_per_m2": 2.02, "first_layer_above_highest_ceramic_atom_angstrom": 2.33, "first_layer_to_nearest_ceramic_atom": {"Al–Ti": {"least_angstrom": 2.68, "mean_angstrom": 2.86, "film_atoms": 6, "film_atoms_near_the_least": 4, "near_means_within_angstrom": 0.35}, "Al–Al": {"least_angstrom": 2.66, "mean_angstrom": 2.88, "film_atoms": 6, "film_atoms_near_the_least": 4, "near_means_within_angstrom": 0.35}, "Al–N": {"least_angstrom": 4.62, "mean_angstrom": 4.75, "film_atoms": 6, "film_atoms_near_the_least": 6, "near_means_within_angstrom": 0.35}, "Ti–Ti": {"least_angstrom": 2.72, "mean_angstrom": 2.87, "film_atoms": 6, "film_atoms_near_the_least": 4, "near_means_within_angstrom": 0.35}, "Ti–Al": {"least_angstrom": 2.7, "mean_angstrom": 2.89, "film_atoms": 6, "film_atoms_near_the_least": 4, "near_means_within_angstrom": 0.35}, "Ti–N": {"least_angstrom": 4.54, "mean_angstrom": 4.73, "film_atoms": 6, "film_atoms_near_the_least": 4, "near_means_within_angstrom": 0.35}}, "in_the_top_angstrom_of_a_cell_of_the_bare_face": "1 Ti and 1 Al", "area_angstrom2": 84.2, "film_principal_strains": [0.0242, -0.0096], "angle_as_laid_between_film_shortest_in_plane_bond_and_face_shortest_repeat_degrees": 14.0, "k_mesh": [5, 2, 1], "crystals": ["Ti₃AlN is indexed in Pm-3m, with a = 4.105 Å, as DFT relaxed it. It started from the Materials Project's entry mp-10675, which PET-MAD relaxed first.", "TiAl is indexed in P4/mmm, with a = 2.806 Å, c = 4.057 Å, as DFT relaxed it. It started from the Materials Project's entry mp-1953, which PET-MAD relaxed first."], "structure_relaxed_by_PET_MAD": {"cell_angstrom": [[4.105, 4.105, 0.0], [-8.209, 12.314, 0.0], [0.0, 0.0, 26.676]], "elements": ["Ti", "Ti", "Ti", "Ti", "Ti", "Al", "Al", "Al", "Al", "Al", "Ti", "Ti", "Ti", "Ti", "Ti", "Ti", "Ti", "Ti", "Ti", "Ti", "N", "N", "N", "N", "N", "Ti", "Ti", "Ti", "Ti", "Ti", "Al", "Al", "Al", "Al", "Al", "Ti", "Ti", "Ti", "Ti", "Ti", "Ti", "Ti", "Ti", "Ti", "Ti", "N", "N", "N", "N", "N", "Ti", "Ti", "Ti", "Ti", "Ti", "Ti", "Al", "Al", "Al", "Al", "Al", "Al", "Ti", "Ti", "Ti", "Ti", "Ti", "Ti", "Al", "Al", "Al", "Al", "Al", "Al", "Ti", "Ti", "Ti", "Ti", "Ti", "Ti", "Al", "Al", "Al", "Al", "Al", "Al", "Ti", "Ti", "Ti", "Ti", "Ti", "Ti", "Al", "Al", "Al", "Al", "Al", "Al"], "positions_angstrom": [[-2.09, 6.096, 11.849], [-2.244, 10.064, 11.885], [-5.932, 10.436, 11.904], [1.835, 1.897, 11.891], [2.256, 6.366, 11.851], [-4.271, 8.024, 11.842], [-3.931, 12.438, 11.826], [-4.268, 16.308, 11.831], [0.184, 4.304, 11.85], [-0.031, 8.168, 11.837], [-2.128, 8.187, 9.773], [-2.047, 12.306, 9.764], [-6.151, 12.318, 9.768], [2.053, 4.116, 9.76], [-1.992, 4.115, 9.762], [-4.134, 6.065, 9.78], [-4.117, 10.263, 9.754], [-4.102, 14.372, 9.793], [0.013, 2.047, 9.741], [0.011, 6.219, 9.766], [-2.061, 6.151, 9.778], [-2.078, 10.239, 9.798], [-6.151, 10.27, 9.812], [2.052, 2.051, 9.806], [2.072, 6.176, 9.786], [-2.052, 6.157, 7.698], [-2.052, 10.262, 7.698], [-6.157, 10.262, 7.698], [2.052, 2.052, 7.698], [2.052, 6.157, 7.698], [-4.105, 8.209, 7.698], [-4.105, 12.314, 7.698], [0.0, 0.0, 7.698], [0.0, 4.105, 7.698], [0.0, 8.209, 7.698], [-2.052, 8.21, 5.819], [-2.052, 12.314, 5.819], [-6.157, 12.314, 5.819], [2.052, 4.105, 5.819], [-2.052, 4.105, 5.819], [-4.104, 6.157, 5.82], [-4.104, 10.262, 5.82], [-4.104, 14.366, 5.82], [0.0, 2.052, 5.82], [0.0, 6.157, 5.82], [-2.052, 6.158, 5.5], [-2.052, 10.262, 5.5], [-6.156, 10.262, 5.5], [2.053, 2.053, 5.5], [2.053, 6.158, 5.5], [0.576, 10.618, 14.176], [3.546, 9.98, 14.147], [-2.089, 11.466, 14.229], [-3.395, 16.782, 14.35], [-0.76, 16.116, 14.341], [-6.136, 17.323, 14.232], [1.454, 7.93, 14.141], [-4.094, 19.424, 14.18], [2.641, 12.643, 14.178], [-2.786, 14.092, 14.383], [0.001, 13.454, 14.187], [-1.315, 18.788, 14.382], [3.899, 11.479, 16.491], [-5.692, 18.978, 16.53], [1.143, 12.127, 16.528], [-0.19, 17.621, 16.602], [-1.552, 12.829, 16.57], [-2.962, 18.305, 16.604], [1.857, 9.415, 16.495], [-3.642, 21.038, 16.518], [-0.91, 10.089, 16.52], [-2.252, 15.58, 16.615], [0.489, 14.887, 16.553], [-5.003, 16.252, 16.576], [0.271, 8.899, 18.868], [-5.202, 20.529, 18.868], [1.639, 13.688, 18.868], [-3.834, 15.056, 18.868], [-1.098, 14.372, 18.868], [-2.466, 19.845, 18.868], [2.323, 10.951, 18.868], [-3.15, 22.581, 18.868], [-0.414, 11.635, 18.868], [-1.782, 17.108, 18.868], [0.955, 16.424, 18.868], [-4.518, 17.792, 18.868], [0.713, 10.449, 21.176], [3.45, 9.765, 21.176], [-2.023, 11.133, 21.176], [-3.391, 16.606, 21.176], [-0.655, 15.922, 21.176], [-6.128, 17.29, 21.176], [1.398, 7.712, 21.176], [-4.075, 19.342, 21.176], [2.766, 12.501, 21.176], [-2.707, 13.869, 21.176], [0.029, 13.185, 21.176], [-1.339, 18.658, 21.176]]}, "structure_relaxed_by_DFT": {"cell_angstrom": [[4.105, 4.105, 0.0], [-8.209, 12.314, 0.0], [0.0, 0.0, 26.676]], "elements": ["Ti", "Ti", "Ti", "Ti", "Ti", "Al", "Al", "Al", "Al", "Al", "Ti", "Ti", "Ti", "Ti", "Ti", "Ti", "Ti", "Ti", "Ti", "Ti", "N", "N", "N", "N", "N", "Ti", "Ti", "Ti", "Ti", "Ti", "Al", "Al", "Al", "Al", "Al", "Ti", "Ti", "Ti", "Ti", "Ti", "Ti", "Ti", "Ti", "Ti", "Ti", "N", "N", "N", "N", "N", "Ti", "Ti", "Ti", "Ti", "Ti", "Ti", "Al", "Al", "Al", "Al", "Al", "Al", "Ti", "Ti", "Ti", "Ti", "Ti", "Ti", "Al", "Al", "Al", "Al", "Al", "Al", "Ti", "Ti", "Ti", "Ti", "Ti", "Ti", "Al", "Al", "Al", "Al", "Al", "Al", "Ti", "Ti", "Ti", "Ti", "Ti", "Ti", "Al", "Al", "Al", "Al", "Al", "Al"], "positions_angstrom": [[-2.079, 6.096, 11.84], [-2.223, 10.039, 11.856], [-5.942, 10.415, 11.869], [1.852, 1.95, 11.857], [2.244, 6.396, 11.838], [-4.265, 8.038, 11.815], [-3.934, 12.434, 11.83], [-4.252, 16.325, 11.825], [0.166, 4.301, 11.827], [-0.026, 8.176, 11.825], [-2.107, 8.191, 9.766], [-2.054, 12.307, 9.765], [-6.15, 12.32, 9.77], [2.059, 4.122, 9.763], [-2.008, 4.119, 9.758], [-4.124, 6.088, 9.771], [-4.111, 10.252, 9.759], [-4.099, 14.381, 9.797], [0.012, 2.066, 9.752], [0.01, 6.208, 9.754], [-2.059, 6.158, 9.756], [-2.063, 10.245, 9.778], [-6.158, 10.266, 9.787], [2.063, 2.058, 9.782], [2.059, 6.176, 9.773], [-2.052, 6.157, 7.698], [-2.052, 10.262, 7.698], [-6.157, 10.262, 7.698], [2.052, 2.052, 7.698], [2.052, 6.157, 7.698], [-4.105, 8.209, 7.698], [-4.105, 12.314, 7.698], [0.0, 0.0, 7.698], [0.0, 4.105, 7.698], [0.0, 8.209, 7.698], [-2.052, 8.21, 5.819], [-2.052, 12.314, 5.819], [-6.157, 12.314, 5.819], [2.052, 4.105, 5.819], [-2.052, 4.105, 5.819], [-4.104, 6.157, 5.82], [-4.104, 10.262, 5.82], [-4.104, 14.366, 5.82], [0.0, 2.052, 5.82], [0.0, 6.157, 5.82], [-2.052, 6.158, 5.5], [-2.052, 10.262, 5.5], [-6.156, 10.262, 5.5], [2.053, 2.053, 5.5], [2.053, 6.158, 5.5], [0.57, 10.63, 14.129], [3.561, 10.009, 14.09], [-2.091, 11.515, 14.138], [-3.384, 16.783, 14.341], [-0.774, 16.122, 14.323], [-6.123, 17.308, 14.164], [1.459, 7.936, 14.12], [-4.083, 19.429, 14.152], [2.64, 12.665, 14.158], [-2.795, 14.09, 14.337], [0.006, 13.46, 14.147], [-1.312, 18.794, 14.336], [3.89, 11.482, 16.438], [-5.693, 18.982, 16.486], [1.132, 12.116, 16.498], [-0.195, 17.633, 16.552], [-1.552, 12.844, 16.522], [-2.956, 18.314, 16.566], [1.853, 9.411, 16.441], [-3.645, 21.039, 16.453], [-0.919, 10.091, 16.456], [-2.255, 15.577, 16.57], [0.499, 14.889, 16.491], [-5.011, 16.26, 16.525], [0.268, 8.89, 18.801], [-5.205, 20.52, 18.801], [1.636, 13.679, 18.801], [-3.837, 15.047, 18.801], [-1.1, 14.363, 18.801], [-2.469, 19.836, 18.801], [2.32, 10.942, 18.801], [-3.153, 22.572, 18.801], [-0.416, 11.626, 18.801], [-1.784, 17.099, 18.801], [0.952, 16.415, 18.801], [-4.521, 17.784, 18.801], [0.711, 10.44, 21.109], [3.447, 9.756, 21.109], [-2.026, 11.124, 21.109], [-3.394, 16.597, 21.109], [-0.658, 15.913, 21.109], [-6.131, 17.281, 21.109], [1.395, 7.703, 21.109], [-4.078, 19.333, 21.109], [2.763, 12.492, 21.109], [-2.71, 13.86, 21.109], [0.026, 13.176, 21.109], [-1.342, 18.649, 21.109]]}, "run_times": ["search of a film's placings with PET-MAD (98 atoms): 65 s on 16 vCPUs (AMD EPYC).", "r²SCAN+rVV10 relaxation of a slab, 5 runs (48 to 98 atoms): 21 to 110 s each on 16 vCPUs (AMD EPYC)."]}